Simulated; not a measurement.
{"formula": "Y2SnS4", "space_group": "C2/m", "property": "refractive index and optical absorption", "method": {"name": "r²SCAN+rVV10 by independent particles, moved to HSE06's gap, without excitons, local fields, phonons or spin–orbit coupling", "program": "dft", "known_error": "In our tests on 54 crystals with direct gaps over 1.2 eV, it missed the refractive index measured below the gap by 3% on average, while Abbe numbers were about a quarter too high, and absorption near the edge was often only half the measured."}, "notes": ["The onsets share the error of HSE06's gap. In our tests on 150 semiconductors to which it gave 1 to 4 eV, HSE06 missed the measured gap by 0.3 eV on average, and was up to about 1 eV too narrow in ionic ones.", "Coordinates of k are in the reciprocal axes of the conventional cell."], "caution": "The crystal's structure or ground state is in some doubt; see the notes after the results.", "structure": {"cell": {"a": 14.797, "b": 3.983, "c": 6.877, "beta": 115.49}, "sites": [["Y", "4i", 0.2731, 0, 0.2809], ["Sn", "2a", 0, 0, 0], ["S", "4i", 0.1323, 0, 0.4502], ["S", "4i", 0.3547, 0, 0.9963]], "relaxed_in": "r²SCAN+rVV10", "starting_structure": "a calculated one from the Alexandria database"}, "values": {"refractive_index_at_long_wavelengths": 2.67, "electronic_permittivity": 7.1, "refractive_index_at_589_nm": 3.09, "refractive_index_at_589_nm_by_polarisation": {"at 20° from c": 2.91, "along b": 2.97, "at 45° from a": 3.36}, "birefringence_at_long_wavelengths": 0.148, "birefringence_at_589_nm": 0.453, "abbe_number": null, "onset_of_direct_absorption_at_1_per_μm_eV": 2.14, "onset_above_band_gap_eV": 0.65, "onset_of_direct_absorption_at_10_per_μm_eV": 2.63, "direct_absorption_at_589_nm_per_μm": 0, "efficiency_of_an_ideal_solar_cell_0.5_μm_thick_by_direct_absorption_percent": 12.4}, "ground_state": {"method": "r²SCAN+rVV10", "program": "dft", "energy_above_hull_meV_per_atom": 97, "magnetic_order": "none"}, "notes_on_the_results": {"notes": ["Every transition is moved up by 0.45 eV, which makes the least direct gap 2.12 eV, as in HSE06. The band gap in HSE06 is 1.48 eV, and without phonons nothing is absorbed between the two.", "The transition across r²SCAN+rVV10's least direct gap, at a point near k = (0.89, 0, −0.27), is weak: its Kane energy 2|p|²/m is 0.96 eV, as a mean over polarisations. The first transition at that point whose mean Kane energy is 1 eV or more lies 1.35 eV higher.", "Some polarisation reaches 1 per μm at 2.12 eV, and at 2.45 eV all of them do, a spread of 0.34 eV. The first polarisation lies at 46° from a and the last along b, 90° apart.", "Up to 9 eV, the mean ε₂, smoothed by 0.1 eV, has a peak of 10 at 4.6 eV.", "The mean index rises by 0.3586 from 656 to 486 nm, for an Abbe number of 5.8, which doesn't count, since the crystal absorbs at or near those wavelengths.", "Sunlight (AM1.5G) offers 29.6 mA/cm² above the band gap of 1.48 eV, of which a film 500 nm thick on a mirror, with no reflection at its front, absorbs 11.6 by direct transitions. With only the radiative loss of a perfect absorber with that gap, a film's efficiency would be 12.4%. With so indirect a gap a real film also absorbs with a phonon's help, as silicon does, and could be far more efficient.", "The remaining notes are on the crystal's structure and ground state.", "At its size, the gap in r²SCAN+rVV10 is typically 20 to 40% too narrow, by our tests, and can be under half the real one."]}, "run_times": {"this_property": ["HSE06 single point with band energies (7 atoms, 80 k-points, bands at 6 k-points): 14 s on 16 vCPUs (AMD EPYC).", "r²SCAN+rVV10 single point with independent-particle optics (7 atoms, 96 k-points, 48-point k-mesh for the optics, 74 bands, k·p interpolation between the k-points): 29 s on 4 vCPUs (AMD EPYC).", "r²SCAN+rVV10 single point with independent-particle optics (7 atoms, 96 k-points, 1 k-point for the optics, 24 empty bands): 18 s on 4 vCPUs (AMD EPYC).", "Together these used 6.9 vCPU-minutes."]}}